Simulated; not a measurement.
{"material": "amorphous SiO₂/largely crystalline HfO₂ with an oxide layer of 75% Ga and 25% Y", "family": "dipole layers between amorphous silica and largely crystalline hafnia", "design": {"dopant": "Ga", "codopant": "Y", "share": 25}, "added_cations_1e14_per_cm2": {"Ga": 5.44, "Y": 1.81}, "method": "Learned potentials made this structure. NEP89 quenched the two films, and PET-MAD relaxed them, and then, with every mass set to 25 u, melted the middle of the stack at 5000 K, held it at 3200 K for 4.5 ps, cooled it to 1400 K in 9 ps and then to 100 K, and relaxed it. r²SCAN at 500 eV (PAW, Γ point, dipole correction) then relaxed it for up to 12 steps, towards 0.12 eV/Å. Atoms tagged 0 stayed where the potentials put them, and those tagged 2 moved as one body. The undoped stacks' and crystalline oxides' values were calculated beforehand in the DFT code, with the same PAW files. A threshold shift is the vacuum step of a blank, which is the same stack with a layer of HfO₂, less this stack's.", "check_against_measurements": "This method missed its check: for six elements, differences between mean shifts were 0.32 V off, where 0.25 was allowed and predicting no change gives 0.44. That supports a large change's direction, and not its size. The other quantities are unchecked. No measured shift was compared for Ga. Measured with Y alone, in other stacks: −0.14 V for 0.1 nm of its oxide, and −0.22 V for 0.7 nm (Zheng et al., IEEE Transactions on Electron Devices, 2022).", "limits": "There is no silicon channel, gate metal or fixed charge, and the layer was put at the interface by hand. The potentials have no explicit long-range electrostatics. PET-MAD's energies favour large dipoles more than r²SCAN's do, so it probably exaggerates differences between layers. The slab's free faces can set its gap. The melt's height is fixed by an assumed volume for each oxide, which the added thickness mostly repeats.", "note": "This is one small glass. Its step scatters from glass to glass by 0.6 to 1.2 V, depending on the layer, so only the mean of many is a prediction. A state's shares are as the DFT code divides it among the atoms, and another division would give other shares.", "zero_of_the_shifts": "The blank only adds HfO₂ to HfO₂, which should shift nothing, yet its vacuum step lies 0.26 ± 0.05 V from that of the stack with no layer, for an unknown cause. So the zero of these shifts is unsure by about that much, and those from the blank were mostly more negative than the measured ones. This layer's mean shift is negative from the blank and positive from the stack with no layer, so the calculation doesn't show which way it moves a threshold.", "threshold_shift_of_all_cells_V": {"mean": -0.03, "standard_error": 0.063, "cells": 128, "mean_from_the_stack_with_no_layer": 0.234}, "r2SCAN": {"vacuum_step_hafnia_less_silica_eV": -2.568, "slab_gap_eV": 3.793, "highest_filled_state_shares": {"Si": 0.03, "O": 0.95, "Hf": 0.0, "Ga": 0.02, "Y": 0.0}, "lowest_empty_state_shares": {"Si": 0.01, "O": 0.45, "Hf": 0.53, "Ga": 0.01, "Y": 0.0}, "threshold_shift_V": 0.727, "largest_force_left_eV_per_angstrom": 0.067, "dopants": {"Ga": {"effective_coordination_number": 4.16, "oxygen_bond_angstrom": 1.872, "share_of_its_oxygens_on_Si": 0.42, "share_of_its_oxygens_on_Hf": 0.58}, "Y": {"effective_coordination_number": 5.73, "oxygen_bond_angstrom": 2.252, "share_of_its_oxygens_on_Si": 0.25, "share_of_its_oxygens_on_Hf": 0.75}}, "Si_O_Si_bridges": 42, "oxygens_on_one_Si": 12, "O_O_bonds": 0}, "structure_from_the_learned_potentials": {"cell_angstrom": [10.5, 10.5, 29.0], "elements": "Si O O O O Si Si O O O Si O Si O O Si Si O Si Si O O O O O O O Si O O Si O O O O O O O Si O Si Si O O Si O Si O O O O Si O O O O Si O O O Si O O Si O O Si O O Si Si Si O O O O Hf O O Hf Hf O O O O O Hf O O O O O Hf O O O Hf O O O O O O Hf O O Hf Hf Hf O O O O O Hf O O Hf Hf Hf O O Hf O O Hf O O O O Hf Hf O O Hf O Hf O Hf Hf O Hf Hf O Ga O O O O Y O O Ga Ga Y O O O O O Ga O Ga Ga", "tags": "11111010010010001101010101001101001111001001101010010010000111100101101111211121121112111212112221221111212212122111111222222121212211222212222211111111111111111111", "positions_angstrom": [[8.061, 7.397, 15.012], [7.556, 8.182, 11.503], [2.478, 8.588, 11.307], [8.852, 7.364, 13.586], [9.744, 4.296, 9.482], [1.683, 9.349, 5.987], [9.564, 5.978, 9.569], [3.358, 4.165, 8.583], [4.925, 0.256, 5.745], [8.559, 10.49, 12.834], [9.61, 0.079, 6.172], [5.833, 0.377, 8.212], [3.767, 2.473, 11.41], [0.012, 7.313, 8.864], [5.95, 8.423, 5.416], [5.747, 9.278, 8.482], [8.72, 3.055, 9.828], [0.531, 0.28, 15.448], [7.364, 8.308, 6.26], [6.719, 3.501, 12.03], [2.105, 6.207, 7.831], [5.83, 9.694, 12.718], [8.967, 1.576, 5.994], [6.609, 4.668, 13.139], [4.511, 8.769, 7.536], [5.584, 9.084, 10.055], [7.072, 8.589, 7.843], [4.584, 9.181, 5.942], [9.324, 1.935, 10.879], [0.935, 0.219, 12.207], [1.116, 0.447, 8.292], [0.499, 4.862, 12.698], [8.209, 4.13, 6.684], [3.106, 8.949, 5.264], [7.335, 8.856, 15.324], [2.679, 3.602, 11.769], [7.489, 3.788, 10.626], [3.509, 1.248, 12.37], [8.014, 2.541, 6.916], [8.266, 6.064, 8.584], [9.027, 7.673, 11.959], [0.682, 6.831, 7.459], [0.907, 7.991, 6.381], [10.051, 2.04, 13.518], [6.013, 8.591, 11.528], [1.533, 2.036, 8.277], [8.961, 1.509, 12.425], [8.243, 2.182, 8.488], [1.478, 5.26, 10.229], [2.145, 10.183, 7.299], [6.48, 2.259, 6.508], [1.1, 9.509, 11.193], [10.131, 0.107, 7.729], [10.202, 5.732, 6.803], [5.248, 3.045, 11.603], [7.892, 6.78, 6.09], [8.597, 5.654, 7.034], [3.987, 2.076, 7.317], [8.492, 9.428, 5.852], [9.236, 6.311, 11.102], [1.797, 4.947, 11.815], [3.667, 6.537, 9.904], [2.729, 6.172, 12.35], [5.31, 1.259, 6.949], [0.48, 10.253, 5.293], [3.571, 1.943, 9.899], [3.064, 2.584, 8.516], [1.162, 10.202, 9.726], [4.903, 7.495, 11.942], [2.675, 5.5, 9.15], [3.412, 7.251, 11.359], [0.184, 6.985, 16.618], [0.413, 7.189, 18.259], [5.524, 2.815, 18.036], [2.1, 9.313, 21.922], [9.091, 0.248, 17.822], [7.645, 9.311, 17.508], [7.292, 5.674, 19.963], [9.098, 9.313, 21.92], [0.45, 4.041, 17.871], [2.055, 6.646, 19.549], [3.85, 8.987, 23.735], [2.771, 10.209, 14.225], [5.486, 5.359, 18.128], [0.281, 0.094, 20.141], [2.096, 1.34, 21.72], [5.957, 1.781, 16.206], [0.393, 5.498, 20.131], [0.152, 2.59, 19.212], [5.599, 4.061, 21.921], [3.864, 2.68, 19.885], [9.1, 4.065, 21.924], [5.46, 6.764, 19.576], [4.164, 0.116, 19.907], [3.849, 1.294, 23.675], [0.348, 6.546, 23.685], [3.851, 10.426, 22.204], [1.898, 2.642, 14.516], [7.349, 6.545, 23.68], [2.1, 4.065, 21.919], [6.028, 8.254, 18.357], [7.837, 0.852, 15.674], [7.622, 2.685, 19.371], [5.726, 1.467, 19.634], [0.352, 3.735, 23.734], [7.343, 0.212, 20.112], [5.599, 7.84, 23.311], [0.348, 10.428, 22.205], [7.217, 4.196, 18.139], [7.348, 3.735, 23.736], [0.306, 5.42, 16.182], [0.348, 8.988, 23.734], [9.097, 1.341, 21.724], [2.354, 2.944, 17.511], [2.175, 9.541, 16.012], [3.824, 5.454, 20.094], [9.083, 5.009, 18.197], [9.176, 1.202, 19.638], [9.168, 6.535, 19.568], [9.098, 7.841, 23.311], [9.1, 6.592, 21.726], [3.85, 6.545, 23.683], [5.598, 2.589, 23.31], [5.597, 1.34, 21.724], [0.349, 1.295, 23.677], [3.866, 4.031, 18.512], [7.347, 8.986, 23.735], [7.206, 3.573, 16.203], [5.597, 6.588, 21.727], [2.301, 10.076, 17.966], [9.099, 2.59, 23.31], [2.098, 7.842, 23.314], [1.229, 7.851, 15.81], [2.214, 5.266, 18.167], [0.35, 5.18, 22.211], [5.6, 9.311, 21.918], [3.85, 5.178, 22.209], [7.35, 1.294, 23.681], [4.31, 9.472, 18.089], [7.35, 5.177, 22.209], [2.098, 6.592, 21.73], [2.099, 2.59, 23.306], [7.35, 10.428, 22.207], [3.849, 3.736, 23.734], [1.285, 0.98, 13.779], [9.151, 7.525, 16.279], [10.298, 8.559, 11.527], [3.967, 8.753, 16.343], [8.505, 8.218, 18.903], [0.075, 3.921, 14.48], [7.577, 2.333, 12.777], [7.047, 6.216, 15.368], [7.227, 10.376, 14.064], [4.356, 0.113, 13.431], [2.069, 1.24, 19.404], [3.666, 7.868, 19.292], [4.009, 1.093, 16.44], [4.745, 3.554, 15.502], [5.686, 0.9, 14.427], [10.108, 2.86, 16.489], [3.138, 2.558, 15.803], [6.086, 0.256, 17.778], [9.594, 1.122, 16.186], [6.244, 4.626, 14.904]]}, "structure_after_r2SCAN": {"cell_angstrom": [10.5, 10.5, 29.0], "elements": "Si O O O O Si Si O O O Si O Si O O Si Si O Si Si O O O O O O O Si O O Si O O O O O O O Si O Si Si O O Si O Si O O O O Si O O O O Si O O O Si O O Si O O Si O O Si Si Si O O O O Hf O O Hf Hf O O O O O Hf O O O O O Hf O O O Hf O O O O O O Hf O O Hf Hf Hf O O O O O Hf O O Hf Hf Hf O O Hf O O Hf O O O O Hf Hf O O Hf O Hf O Hf Hf O Hf Hf O Ga O O O O Y O O Ga Ga Y O O O O O Ga O Ga Ga", "tags": "11111010010010001101010101001101001111001001101010010010000111100101101111211121121112111212112221221111212212122111111222222121212211222212222211111111111111111111", "positions_angstrom": [[8.3, 7.427, 14.968], [7.64, 8.144, 11.507], [2.575, 8.615, 11.234], [9.057, 7.383, 13.542], [9.798, 4.302, 9.416], [1.683, 9.349, 5.987], [9.582, 5.971, 9.539], [3.358, 4.165, 8.583], [4.925, 0.256, 5.745], [8.712, 10.564, 12.737], [9.61, 0.079, 6.172], [5.833, 0.377, 8.212], [3.879, 2.488, 11.41], [0.012, 7.313, 8.864], [5.95, 8.423, 5.416], [5.747, 9.278, 8.482], [8.79, 3.063, 9.793], [0.865, 0.285, 15.398], [7.364, 8.308, 6.26], [6.845, 3.496, 12.02], [2.105, 6.207, 7.831], [6.009, 9.713, 12.696], [8.967, 1.576, 5.994], [6.604, 4.704, 13.064], [4.511, 8.769, 7.536], [5.643, 9.082, 10.062], [7.072, 8.589, 7.843], [4.584, 9.181, 5.942], [9.47, 1.998, 10.859], [1.066, 0.144, 12.258], [1.116, 0.447, 8.292], [0.608, 4.813, 12.694], [8.209, 4.13, 6.684], [3.106, 8.949, 5.264], [7.632, 8.908, 15.285], [2.901, 3.706, 11.794], [7.562, 3.79, 10.597], [3.558, 1.286, 12.414], [8.014, 2.541, 6.916], [8.266, 6.064, 8.584], [9.134, 7.656, 11.91], [0.682, 6.831, 7.459], [0.907, 7.991, 6.381], [10.291, 2.03, 13.526], [6.106, 8.581, 11.517], [1.533, 2.036, 8.277], [9.166, 1.587, 12.419], [8.243, 2.182, 8.488], [1.51, 5.245, 10.247], [2.145, 10.183, 7.299], [6.48, 2.259, 6.508], [1.184, 9.501, 11.169], [10.131, 0.107, 7.729], [10.202, 5.732, 6.803], [5.427, 2.849, 11.622], [7.892, 6.78, 6.09], [8.597, 5.654, 7.034], [3.987, 2.076, 7.317], [8.492, 9.428, 5.852], [9.307, 6.275, 11.089], [1.898, 4.975, 11.815], [3.707, 6.511, 9.903], [2.753, 6.25, 12.349], [5.31, 1.259, 6.949], [0.48, 10.253, 5.293], [3.587, 1.969, 9.915], [3.064, 2.584, 8.516], [1.183, 10.238, 9.733], [4.965, 7.523, 11.944], [2.675, 5.5, 9.15], [3.483, 7.274, 11.335], [0.49, 6.991, 16.486], [0.83, 7.266, 18.094], [6.019, 2.917, 17.966], [2.59, 9.458, 21.801], [9.515, 0.323, 17.735], [8.071, 9.388, 17.428], [7.747, 5.787, 19.852], [9.589, 9.458, 21.799], [0.893, 4.125, 17.842], [2.536, 6.753, 19.397], [4.341, 9.132, 23.614], [3.097, 10.248, 14.266], [5.953, 5.469, 18.009], [0.758, 0.213, 20.031], [2.586, 1.485, 21.599], [6.382, 1.85, 16.154], [0.876, 5.618, 20.006], [0.622, 2.724, 19.218], [6.089, 4.206, 21.8], [4.342, 2.814, 19.771], [9.59, 4.21, 21.803], [5.905, 6.889, 19.432], [4.619, 0.231, 19.782], [4.339, 1.439, 23.554], [0.838, 6.691, 23.564], [4.341, 10.57, 22.083], [2.217, 2.611, 14.551], [7.84, 6.69, 23.559], [2.591, 4.209, 21.798], [6.436, 8.378, 18.203], [8.191, 0.891, 15.588], [8.112, 2.794, 19.249], [6.201, 1.56, 19.523], [0.842, 3.88, 23.613], [7.824, 0.328, 20.014], [6.089, 7.985, 23.19], [0.839, 10.572, 22.084], [7.677, 4.301, 18.018], [7.838, 3.88, 23.615], [0.674, 5.425, 16.112], [0.839, 9.133, 23.613], [9.587, 1.486, 21.603], [2.746, 2.986, 17.484], [2.429, 9.478, 15.96], [4.289, 5.575, 19.957], [9.528, 5.104, 18.115], [9.654, 1.316, 19.519], [9.619, 6.639, 19.463], [9.589, 7.986, 23.19], [9.591, 6.737, 21.605], [4.341, 6.689, 23.562], [6.089, 2.734, 23.189], [6.087, 1.485, 21.603], [0.839, 1.439, 23.556], [4.336, 4.125, 18.364], [7.838, 9.131, 23.614], [7.599, 3.653, 16.072], [6.087, 6.733, 21.606], [2.659, 10.119, 17.871], [9.59, 2.734, 23.189], [2.589, 7.987, 23.193], [1.438, 7.854, 15.566], [2.676, 5.356, 18.033], [0.84, 5.324, 22.09], [6.09, 9.456, 21.797], [4.34, 5.323, 22.088], [7.84, 1.438, 23.56], [4.706, 9.635, 17.889], [7.84, 5.322, 22.088], [2.588, 6.737, 21.608], [2.59, 2.734, 23.185], [7.841, 10.572, 22.086], [4.339, 3.88, 23.613], [1.635, 0.979, 13.718], [9.416, 7.488, 16.225], [10.387, 8.545, 11.463], [4.241, 8.721, 16.266], [8.931, 8.318, 18.84], [0.379, 3.878, 14.498], [7.83, 2.471, 12.826], [7.268, 6.266, 15.308], [7.461, 10.397, 14.016], [4.608, 0.201, 13.383], [2.544, 1.341, 19.287], [4.114, 7.99, 19.16], [4.456, 1.112, 16.58], [5.045, 3.582, 15.583], [5.945, 0.97, 14.399], [10.463, 2.887, 16.538], [3.487, 2.484, 15.811], [6.563, 0.36, 17.7], [9.952, 1.178, 16.084], [6.492, 4.666, 14.857]]}, "run_times": ["melt and quench of 2 cells with the learned potential PET-MAD, 64 runs (164 atoms): 2,656 to 9,174 s each on 4 vCPUs (AMD EPYC, Intel Xeon).", "r²SCAN relaxation, 128 runs (164 atoms): 116 to 869 s each on 16 vCPUs (AMD EPYC, Intel Xeon).", "HSE06 single point, 4 runs (164 atoms): 796 to 1,583 s each on 16 vCPUs (Intel Xeon)."]}